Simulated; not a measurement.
{"formula": "Tl2NpBr2Cl4", "space_group": "C2/m", "property": "orbital make-up of the electronic states", "method": {"name": "r²SCAN+U (U = 1 eV on Np), with Löwdin's projections of the states", "program": "dft", "known_error": "We haven't tested it with a U on an f shell, and without a U another choice of orbitals often changes a share by 10 to 60% of itself, and typically moves a centre by 0.1 eV, or by 0.3 for an early metal's d and 0.7 for a metal's p."}, "notes": ["The DFT code projects the states on free atoms' orbitals, made orthogonal by Löwdin's method, and our own script averages over energy, so counts and shares are approximate.", "A shell's centre is the mean energy of the middle 80% of its filled states, over all its element's atoms, and its marks are the means around their 10% and 90% points. Its count includes its share of the bonds, so a formally empty shell has one too.", "Energies are from the valence-band top, and states are counted down to −12 eV, or −17 for Tl 6s, Tl 6p, Np 6d, Br 4p and Cl 3p. A shell may have gaps between its marks, so its centre is a mean and needn't be a level. Weight in a distant band can pull a mark far out, and the centre too.", "The U lowers the filled states of the shell that it acts on and raises the empty ones, so these figures depend on its size.", "In reality the 5f states of Np are much changed by spin–orbit coupling and by correlation, which are left out, so their figures are only a rough guide.", "The shares of the highest filled and the lowest empty state are means over any states that are degenerate with them. Those within 0.3 eV can differ, since a flatter band nearby can outweigh that state.", "The rest of the states lies in shells that aren't named, such as most elements' outer s, or in no orbital, as between the atoms. Most metals' empty p shells aren't projected on, so their neighbours' counts and shares take in part of that weight.", "The d shell of Np is wide enough to take in part of the neighbours' states, so its weight in the filled states can be too high.", "These states are calculated without spin–orbit coupling, which would split Br 4p and Tl 6p.", "The remaining notes are on the crystal's structure and ground state.", "The ground state's moments on neptunium are the spins alone, without the orbital moments that spin–orbit coupling brings. The real moments on neptunium, and their order, may be quite different, or they may vanish.", "r²SCAN+U can choose the wrong magnetic order, or give one to a crystal that really has none."], "caution": "The crystal's structure or ground state is in some doubt; see the notes after the results.", "structure": {"cell": {"a": 13.158, "b": 7.262, "c": 7.632, "beta": 125.65}, "sites": [["Tl", "4i", 0.2411, 0, 0.7691], ["Np", "2a", 0, 0, 0], ["Br", "4i", 0.252, 0, 0.3397], ["Cl", "8j", 0.0468, 0.2498, 0.8101]], "relaxed_in": "r²SCAN+U (U = 1 eV on Np)", "starting_structure": "a calculated one from the Alexandria database"}, "values": {"filled_shells": {"Tl 6s": {"electrons_per_atom": 2.0, "centre_eV": -3.19, "lower_mark_eV": -4.2, "upper_mark_eV": -0.6}, "Tl 6p": {"electrons_per_atom": 0.6, "centre_eV": null, "lower_mark_eV": null, "upper_mark_eV": -1.1}, "Np 6d": {"electrons_per_atom": 2.2, "centre_eV": null, "lower_mark_eV": null, "upper_mark_eV": -1.6}, "Np 5f": {"electrons_per_atom": 3.8, "centre_eV": -0.92, "lower_mark_eV": -2.0, "upper_mark_eV": -0.2}, "Br 4p": {"electrons_per_atom": 5.3, "centre_eV": -1.21, "lower_mark_eV": -2.5, "upper_mark_eV": -0.4}, "Cl 3p": {"electrons_per_atom": 5.3, "centre_eV": -1.9, "lower_mark_eV": -3.1, "upper_mark_eV": -0.8}}, "shares_within_0.3_eV_of_the_valence_band_top_percent": {"Np 5f": 43, "Br 4p": 30, "Cl 3p": 20, "Tl 6s": 5, "Tl 6p": 1, "the rest": 1}, "shares_within_0.3_eV_of_the_conduction_band_bottom_percent": {"Np 5f": 84, "Cl 3p": 9, "Br 4p": 5, "the rest": 1}, "shares_of_the_highest_filled_state_percent": {"Np 5f": 36, "Cl 3p": 30, "Br 4p": 25, "Tl 6s": 8, "the rest": 1}, "shares_of_the_lowest_empty_state_percent": {"Np 5f": 86, "Br 4p": 7, "Cl 3p": 5, "the rest": 1}, "other_spins_edge_below_the_valence_band_top_eV": 0.35, "other_spins_edge_above_the_conduction_band_bottom_eV": 0.71, "top_and_bottom_have_opposite_spins": false}, "ground_state": {"method": "r²SCAN+U", "program": "dft", "energy_above_hull_meV_per_atom": 8, "magnetic_order": "ferromagnetic", "kind_of_order_is_decided_in_this_method": false}, "notes_on_the_results": {"notes": ["Part of Tl 6p lies far down, among the s bands, which pull its lower mark down to −13.9 eV, and can pull its centre too, which comes out at −3.92 eV, so neither is given as a value.", "Part of Np 6d lies far down, among the s bands, which pull its lower mark down to −14.1 eV, and can pull its centre too, which comes out at −4.42 eV, so neither is given as a value.", "The remaining notes are on the crystal's structure and ground state.", "The magnetic order is undecided, since the lowest states are too close to rank with confidence. The spins lie 7.3 Å or more apart and hardly couple, so they would be paramagnetic at all but the lowest temperatures.", "The gap depends on the order: in r²SCAN+U and on the same k-points, another state, with opposed spins and no net moment, has a gap that is 0.12 eV wider.", "The electrons with a U may settle in several states, and this is the lowest that a search found in this cell."]}, "run_times": {"this_property": ["r²SCAN+U single point with density of states (9 atoms, 4×4×4 k-mesh, 9×9×9 k-mesh for the density of states, spin-polarised): 90 s on 16 vCPUs (Intel Xeon)."]}}